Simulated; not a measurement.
{"formula": "LiBeN", "space_group": "P2_1/c", "property": "large polarons", "method": {"name": "r²SCAN, by Fröhlich's model and Feynman's solution of it, from the band masses, the Born charges and the vibrations at Γ", "program": "dft", "known_error": "In our tests on six simple semiconductors and halides, the electrons' coupling lay within 20% of the value that follows from measurements in five (listed by Devreese, arXiv:cond-mat/0004497) and was half of it in CuCl (whose measured phonon we took from memory), and holes, edges of d or f bands and compounds of Pb, Bi or Po weren't tested."}, "notes": ["Masses are in electron masses, at the polar phonons' energy from each band edge, and α is the Fröhlich coupling. The model leaves out short-range forces, which can trap a carrier whatever its α.", "Here k is in the reciprocal vectors of the cell that is given.", "The remaining notes are on the crystal's structure and ground state.", "The gap in r²SCAN is typically 20 to 30% too narrow, by our tests."], "caution": "Some of these results are doubtful; see the notes after them.", "structure": {"cell": {"a": 4.518, "b": 4.722, "c": 5.777, "beta": 125.09}, "sites": [["Li", "4e", 0.1763, 0.042, 0.4119], ["Be", "4e", 0.4189, 0.6073, 0.6071], ["N", "4e", 0.3482, 0.6958, 0.3001]], "relaxed_in": "r²SCAN", "starting_structure": "a measured one from the Crystallography Open Database"}, "values": {"electron_frohlich_coupling": 1.23, "electron_polaron_binding_meV": 118, "electron_polaron_mass_m_e": 0.73, "hole_frohlich_coupling": 2.58, "hole_polaron_binding_meV": 252, "hole_polaron_mass_m_e": 4.3, "mean_longitudinal_polar_phonon_meV": 95}, "ground_state": {"method": "r²SCAN", "program": "dft", "energy_above_hull_meV_per_atom": 0, "magnetic_order": "none"}, "notes_on_the_results": {"notes": ["ε∞ is 4.11 and ε₀ is 8.86, and 1/ε∞ − 1/ε₀, as a mean over directions, is 0.130. The longitudinal polar modes that screen most lie between 55 and 139 meV.", "Electrons, at Γ: the conductivity mass is 0.58, and α uses ⟨√m⟩² = 0.60. Summed over the polar modes, α is 1.23, and with a mean phonon of 94 meV the length √(ħ/2mω) is 8.2 Å. The polaron is bound by 118 meV, and its mass is 0.73.", "Holes, at a point near k = (0.49, 0.11, −0.01): the conductivity mass is 2.3, and α uses ⟨√m⟩² = 2.7. Summed over the polar modes, α is 2.58, and with a mean phonon of 94 meV the length √(ħ/2mω) is 3.9 Å. The polaron is bound by 252 meV, and its mass is 4.3. With the band's anisotropy, the coupling is taken to add to the polaron's mass as α = 2.94 would in a round band. By direction and band, the masses run from about 1.3 to 5.1 or more, so one mass stands for them only roughly. So heavy a carrier, with so short a length, may really be a small polaron, which this model doesn't describe.", "The remaining notes are on the crystal's structure and ground state.", "Only estimates put some other structures of this formula higher, so one may still be lower. They rest partly on a stored DFT result in the DFT code's r²SCAN+rVV10, shifted by a fit to the scale of the DFT code's r²SCAN, and partly on structures that a learned potential relaxed, and DFT didn't."]}, "run_times": {"this_property": ["r²SCAN DFPT Γ-point phonons, permittivity and Born charges with their ground state (12 atoms, 90 k-points, further k-points of its own for the field's response): 19 s on 16 vCPUs (AMD EPYC).", "r²SCAN single point with band energies, 2 runs (12 atoms, 90 k-points): 5 s (bands at 1 k-point) and 7 s (bands at 105 k-points) on 4 vCPUs (AMD EPYC).", "r²SCAN single point with band energies (12 atoms, 90 k-points, bands at 393 k-points): 7 s on 16 vCPUs (AMD EPYC).", "Together these used 7.7 vCPU-minutes."]}}